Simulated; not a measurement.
{"fragment": "cyclo[C(CH2CH3)(SiI2)CHCHCHCH]", "formula": "SiC7H9I2", "face": "NiSi₂(111)", "about": "Part of a network of reactions for the thermal atomic layer deposition of NiSi2 on itself. The slab was cut from the crystal at rev-vdW-DF2's lattice (a = 5.437 Å), and is 10.9 Å thick, with its lowest 50% of atoms held and Si outermost. In rev-vdW-DF2 it had the lowest surface energy of 18 endings of 9 low-index faces that aren't polar, each in its smallest cell, at chemical potentials midway between those of the film's equilibria with its two neighbouring solids. In rev-vdW-DF2's tests of this slab with Cl, CO and an adatom, a finer k-mesh than the energies' moved an energy of adsorption by up to 0.02 eV (2.5%), a wider cell (where the site was the same) by 0.009 eV (1.1%), and more held layers by 0.01 eV (1.2%), where the percentages are of those energies' mean size.", "method": "Plane-wave PAW DFT. rev-vdW-DF2 made the structures and vibrations, from starts that learned potentials proposed, and r²SCAN+rVV10, optB88-vdW and RPBE are single points on those structures. optB88-vdW is close kin to rev-vdW-DF2, so their agreement shows little, and RPBE has no dispersion, so it binds large fragments too weakly. A star marks what is adsorbed. Each fragment is alone in its cell on a clean face, where a film that grows is crowded and rough. Energies are electronic, with no zero-point energy unless they say so. The slab is Ni48Si96, with its lowest 72 atoms held, in a cell of 1.54 nm² by 30 Å, with a dipole correction. Its k-mesh is 2×2 shifted for structures and 2×2 shifted for energies, which are extrapolated from a Gaussian smearing of 0.2 eV. Each energy had a search for lower electronic states. rev-vdW-DF2's also tested for a magnet, and the other methods have spin only where it found one. Free molecules and solids were relaxed in rev-vdW-DF2 too, in cells and meshes of their own, and each method has one cutoff for them and the slab. Atoms count as bonded within 1.22 times the sum of their covalent radii plus 0.1 Å, and hollows of different stacking aren't told apart. Wavenumbers are with the slab held still, so by the reduced mass the stretch of a bond to one of its atoms is too low, by up to about half where that atom is much the lighter.", "search": "The learned potential PET-MAD relaxed 112 starts, which were made by docking it at random sites. It then tried 96 changes to the lowest. Another learned potential relaxed 144 more starts. DFT relaxed 3 of the proposed structures.", "known_errors": ["Against 9 binding energies of H, O and small molecules on Ru, Rh and Ir, derived from measurements, the mean absolute error was 0.33 eV (29% of the mean size) in rev-vdW-DF2, 0.49 (43%) in r²SCAN+rVV10, 0.33 (29%) in optB88-vdW and 0.29 (25%) in RPBE. In rev-vdW-DF2, all of them were too strong. RPBE's error is mostly that of NH₃ and two alkanes, which it binds too weakly or not at all. In rev-vdW-DF2, 7 differences between them of over 0.2 eV (0.61 on average) were 25% off, and 100% had the right sign. So rev-vdW-DF2 missed our pass mark (0.2 eV and 25%, with differences under 50% off and 85% right in sign). Trends between faces are barely tested. No measured case had a halogen, a precursor or a large ligand, or was on Mo or a compound.", "A random 75 early fragments were searched again, about three times as hard and from another seed. In rev-vdW-DF2 that found a state over 0.1 eV lower (3% of a mean formation energy) in 6 of them, by at most 0.8 eV. The larger ones among them had had about 50 to 65 starts on PET-MAD, where later ones have 112."], "first_starts_that_became_something_else_on_PET-MAD": {"cyclo[C(CH2CH3)(SiI)CHCHCHCH]* + I*": 18, "cyclo[C(CH2CH3)CH(SiI2)CHCHCH]*": 15, "[CH3][CH2][C]12[CH][CH][CH]3[CH]1[Si]32([I])[I]*": 4, "[CH3][CH2][C]12[CH][CH][CH][CH]1[Si]2([I])[I]*": 3, "others": 6}, "formation_energy_eV": {"reaction": "7 CH4(g) + SiH4(g) + 2 HI(g) → cyclo[C(CH2CH3)(SiI2)CHCHCHCH]* + 12.5 H2(g)", "rev-vdW-DF2": 4.09, "r²SCAN+rVV10": 4.78, "optB88-vdW": 3.93, "RPBE": 7.25, "range": "3.32 eV, 66% of their mean size (0.85 eV without RPBE)", "signs": "agree"}, "in_rev-vdW-DF2": {"bonded": "Si to 1 Si; C to 1 Si (×2)", "bonds_to_the_slab_Å": {"Si9–Si(s)": [2.31], "C12–Si(s)": [2.01], "C18–Si(s)": [2.02]}, "own_bonds_Å": {"C1–C5": 1.53, "C5–C8": 1.6, "C8–Si9": 1.92, "Si9–I10": 2.5, "Si9–I11": 2.52, "C8–C12": 1.57, "C12–C14": 1.5, "C14–C16": 1.36, "C8–C18": 1.58, "C16–C18": 1.5}, "bader_charge_e": -1.16, "bader_charges_e": {"C1": 0.03, "C5": 0.03, "C8": -0.62, "Si9": 1.35, "I10": -0.46, "I11": -0.45, "C12": -0.53, "C14": -0.06, "C16": -0.06, "C18": -0.52}, "work_function_eV": {"clean": 4.74, "with_it": 4.48}, "largest_move_of_a_slab_atom_Å": 0.21, "structure_Å": "C1 0.00 0.00 4.90; H2 -0.35 -1.00 4.62; H3 -0.82 0.72 4.73; H4 0.20 -0.02 5.98; C5 1.27 0.41 4.17; H6 2.11 -0.21 4.54; H7 1.53 1.44 4.46; C8 1.26 0.36 2.57; Si9 2.24 -1.23 2.12; I10 1.20 -3.23 3.23; I11 4.53 -1.04 3.16; C12 -0.22 0.52 2.07; H13 -0.92 -0.14 2.60; C14 -0.43 1.97 2.34; H15 -1.41 2.43 2.45; C16 0.75 2.64 2.35; H17 0.87 3.72 2.47; C18 1.90 1.72 2.09; H19 2.82 1.97 2.66; Si(s) 2.55 -1.77 -0.10; Si(s) -0.64 0.18 0.14; Si(s) 2.45 1.96 0.16"}, "run_times": ["a search for a fragment's poses with the learned potential PET-MAD (163 atoms): 2,167 s on 16 vCPUs (Intel Xeon).", "relaxations with a learned potential, and not DFT (163 atoms): 27 s on one shared H100.", "rev-vdW-DF2 relaxation of a slab, 4 runs (144 to 163 atoms): 56 to 266 s each on 16 vCPUs (AMD EPYC).", "rev-vdW-DF2 single point on a slab, with a search for lower electronic states, 3 runs (144 to 163 atoms): 43 to 1,334 s each on 16 vCPUs (AMD EPYC, Intel Xeon).", "r²SCAN+rVV10 single point on a slab, with a search for lower electronic states, 2 runs (144 to 163 atoms): 229 to 333 s each on 16 vCPUs (AMD EPYC).", "optB88-vdW single point on a slab, with a search for lower electronic states, 2 runs (144 to 163 atoms): 49 to 168 s each on 16 vCPUs (AMD EPYC, Intel Xeon).", "RPBE single point on a slab, with a search for lower electronic states, 2 runs (144 to 163 atoms): 35 to 122 s each on 16 vCPUs (AMD EPYC, Intel Xeon).", "rev-vdW-DF2 force constants of an adsorbate by finite differences in the DFT code, 4 runs (163 atoms): 840 to 1,404 s each on 16 vCPUs (AMD EPYC, Intel Xeon)."]}